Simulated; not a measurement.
{"formula": "Ti8C2N3", "space_group": "C2/m", "property": "electric field gradients and quadrupole couplings", "method": {"name": "r²SCAN", "program": "dft", "known_error": "In our tests on 74 crystals, 83 quadrupole couplings of various elements lay typically 10% from the measured ones, and within 25% four times in five, though small ones can be far off."}, "notes": ["The gradients are for atoms at rest. Vzz is the tensor's principal value of largest size. A coupling is the size of eQVzz/h, for the isotope's tabulated quadrupole moment Q (Stone, IAEA, INDC(NDS)-0833, 2021). A site's number counts its element's sites in the structure's order."], "caution": "Some of these results are doubtful; see the notes after them.", "structure": {"cell": {"a": 10.48, "b": 6.043, "c": 5.175, "beta": 109.97}, "sites": [["Ti", "4i", 0.1184, 0, 0.7433], ["Ti", "4i", 0.3772, 0, 0.2716], ["Ti", "8j", 0.1244, 0.2408, 0.2608], ["C", "4i", 0.252, 0, 0.5119], ["N", "2a", 0, 0, 0], ["N", "4h", 0, 0.2501, 0.5]], "relaxed_in": "r²SCAN", "starting_structure": "a calculated one from the Alexandria database"}, "values": {"sites": {"Ti1": {"Vzz_1e21_V_per_m2": -4.25, "asymmetry": 0.02, "isotope": "49Ti", "quadrupole_coupling_size_MHz": 25.4, "highest_NQR_line_MHz": 5.44}, "Ti2": {"Vzz_1e21_V_per_m2": -1.07, "asymmetry": 0.49, "isotope": "49Ti", "quadrupole_coupling_size_MHz": 6.4, "highest_NQR_line_MHz": 1.34}, "Ti3": {"Vzz_1e21_V_per_m2": -4.1, "asymmetry": 0.44, "isotope": "49Ti", "quadrupole_coupling_size_MHz": 24.5, "highest_NQR_line_MHz": 5.14}, "C": {"Vzz_1e21_V_per_m2": 0.59, "asymmetry": 0.03}, "N1": {"Vzz_1e21_V_per_m2": -0.71, "asymmetry": 0.15, "Vzz_axis": "at 50° to its shortest bond (to Ti)", "isotope": "14N", "quadrupole_coupling_size_MHz": 0.351, "highest_NQR_line_MHz": 0.276}, "N2": {"Vzz_1e21_V_per_m2": 0.38, "asymmetry": 0.49, "Vzz_axis": "at 55° to its shortest bond (to Ti)", "isotope": "14N", "quadrupole_coupling_size_MHz": 0.189, "highest_NQR_line_MHz": 0.165}}}, "ground_state": {"method": "r²SCAN", "program": "dft", "energy_above_hull_meV_per_atom": 30, "magnetic_order": "none"}, "notes_on_the_results": {"notes": ["By Löwdin's projections, N1's p orbital along the axis of Vzz holds 1.43 electrons, and the two across it 1.43 each on average; N2's p orbital along the axis of Vzz holds 1.41 electrons, and the two across it 1.41 each on average. These counts move charge from anions to cations, so they compare only between sites with like neighbours, and to about 0.03 electron. In our tests an imbalance of under 0.2 electron followed the gradient poorly.", "At Ti1, Ti2, Ti3 and C, a coarser mesh of k-points may change the gradient by up to a quarter, or by 0.04 × 10²¹ V/m² where it is small."]}, "run_times": {"this_property": ["r²SCAN single point with electric field gradients, 2 runs (13 atoms): 9 s (640 k-points) and 24 s (1,296 k-points) on 16 vCPUs.", "r²SCAN single point (13 atoms, 640 k-points): 16 s on 16 vCPUs (AMD EPYC).", "Together these used 13 vCPU-minutes."]}}